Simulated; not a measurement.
{"title": "GeH₃SiH₃(g) + H* → SiH₃* + GeH₄(g), at a surface Ge atom next to Ge on H-covered Si(001)-2×1", "sort": "exchange with a surface group", "process": "epitaxy on Si from the vapour, or its doping, pretreatment or contamination", "equation": "GeH₃SiH₃(g) + H* → SiH₃* + GeH₄(g)", "surface": "H-covered Si(001)-2×1: rows of dimers, eight to a cell. Each dangling bond bears H. The site is the two atoms of one dimer (Ge and Ge), which each bear H. The step takes place at the first of those two atoms. In the equation, * marks a group on the surface.", "molecules": ["germylsilane"], "series": [{"series": "exchange with a surface group, as the reaction changes (crystal: Si; face: (001)-2×1; cover of the other sites: H; at a surface Ge atom next to Ge)", "what_changes": "the reaction", "here": "GeH₃SiH₃(g) + H* → SiH₃* + GeH₄(g)"}, {"series": "exchange with a surface group, as the site's atoms change (reaction: GeH₃SiH₃(g) + H* → SiH₃* + GeH₄(g); crystal: Si; face: (001)-2×1; cover of the other sites: H)", "what_changes": "the site's atoms", "here": "at a surface Ge atom next to Ge"}], "method": {"slab": "The slab has 7 atomic layers, and was built at the bulk's r²SCAN+rVV10 lattice constants. Its lowest two layers are held, as is the underside's ending of H. The top's reconstruction and cover were chosen, and weren't tested against others. For this record DFT relaxed all but the 64 held atoms of the slab's 160 (Ge₂Si₁₁₀H₄₈), in a periodic cell of 15.37 by 15.37 Å at 90° (2.36 nm²) that is 27.5 Å high. Any DFT that went into making the slab beforehand, as for its lattice constants, was done in our DFT code, another plane-wave PAW code.", "dft": "Plane-wave PAW DFT in VASP 6.6.1, with a cutoff of 500 eV, the single k-point (0.25, 0.25), Gaussian smearing of 0.02 eV and a dipole correction. Each gas is one molecule in a box, at the same cutoff. The PAW datasets are VASP's Ge_d, H_GW and Si, whose projectors are applied in real space on slabs. Structures were converged on r²SCAN+rVV10's own forces, to 0.03 eV/Å unless a doubt says otherwise, by our optimiser, in which a learned potential only chooses the next point. Each energy is then a single point from a fresh start, with its total moment held at a whole number. Where a closed shell on a slab had orbitals that polarise easily, or a narrow gap, a start with opposed moments was tried too, and a triplet if that won, if the gap was narrow or, in r²SCAN+rVV10, if one atom had filled and empty levels close together. A molecule with a small gap was tried at other total moments. Other methods began from r²SCAN+rVV10's moments, and on a slab kept an open shell's total. The lowest state is given, and that search can miss a lower one. The values in HSE06-D3(BJ), rev-vdW-DF2 and RPBE are such single points on r²SCAN+rVV10's structures, and not those methods' own minima or saddles. RPBE has no dispersion term, so can put a state that dispersion binds, as it does a large adsorbed molecule, far too high. Short launches in RPBE start each run, seed its spins, and print the charges of r²SCAN+rVV10's orbitals, which they then hold still. Their energies and forces, of which VASP can warn, aren't used.", "search": "Paths were searched with the potential PET-MAD (PET-MAD-S 1.6, learned from r²SCAN without spin), with D3(BJ) added. From 2 choices of reacting atoms it relaxed 112 poses with the bonds half made, tried to climb from 16 of them to saddles, and drove the bonds from 10 other starts, and found 7 paths, repeats included. The choices were of these sorts: the two bonds swap partners; the molecule's Si atom gives one of its own H atoms to the leaving group, and takes the surface's. 3 of the lowest paths were then tried in DFT. The record gives one that runs downhill from the gas if there is one, and otherwise the lowest, preferring those without side reactions. Each saddle has a negative curvature in DFT, and was followed down on both sides. A lower path, or another reaction altogether, may exist. Any barrier between the gas and the path's start wasn't searched for in DFT.", "clusters": "A value “on a cluster” is the slab's in HSE06-D3(BJ), plus the named method's less HSE06-D3(BJ)'s on H16Ge3Si3, which is cut from each structure around the reacting atoms, with H on its 8 cut bonds. A gas is its own cluster. Those runs are PySCF's, all-electron and scalar-relativistic (X2C), with density fitting and no counterpoise correction. The functionals are in x2c-TZVPPall with added diffuse functions, and the VV10 and rVV10 terms are evaluated on densities that were converged without them. CCSD(T) is on restricted Hartree–Fock orbitals in x2c-TZVPPall, with a frozen core, and without the empty natural orbitals that MP2 and HSE06 hardly fill. MP2 adds those orbitals and the step to x2c-QZVPPall with diffuse functions, without extrapolating. Whatever the cluster leaves out, such as most of a molecule's binding by dispersion, stays the hybrid's. As a test of the cut, the change from r²SCAN+rVV10 to HSE06-D3(BJ) in the barrier differs by 0.03 eV between cluster and slab, or 1% of that value. In six other cases, ωB97M-V's values on a cluster lay a mean 0.07 eV (6%) from its values on the whole slab in our DFT code, mostly binding more, and 0.19 eV (25%) for one adsorption.", "zero_point_terms": "They are harmonic, from the vibrations of 14 atoms at and around the reacting bonds, with all the others held. Each is for r²SCAN+rVV10's own states, and needn't suit a method whose value is between others. DFT's are from central differences of 0.03 Å, which soften the turning of an X–H, so that a free H₂'s or HF's reads up to about 200i cm⁻¹. "}, "known_errors": ["This sort of step hasn't been checked against measurements. Where 17 of our saddles' energies from the gas were set against experiments, mostly for small molecules on silicon and metals, r²SCAN+rVV10 was off by 0.38 eV on average (70% of their mean size), and too low in 16. On the same structures the error was 0.30 eV (55%) in rev-vdW-DF2, 0.28 eV (51%) in RPBE. These checks, and any counts of repeated searches, are from calculations in our DFT code, another code. On our DFT code's structures for 81 cases, VASP's barriers and energies differed from that code's by a mean 0.016 eV in r²SCAN+rVV10 (1.4% of their mean size), by 0.009 eV or less in HSE06-D3(BJ) and RPBE (under 1%), and by 0.031 eV in rev-vdW-DF2 (3%). In the 38 quickest of 64 cases that were repeated whole, r²SCAN+rVV10's values differed by a median 0.013 eV (1%). But three of those searches ended with another path or site, and had values up to fourfold, or 1.5 eV, apart.", "In 94 random steps of this kind, a second search with two to four times the tries found a path more than 0.1 eV lower, or one with no barrier, in 6, where barriers averaged 1.0 eV. Six slower ones hadn't ended, and neither search can find a mechanism that wasn't among its routes.", "In our DFT code, a finer k-mesh moved barriers and reaction energies by under 0.01 eV on average (under 1%), and by 0.17 eV at most.", "Energies are electronic ones, extrapolated to no smearing, with no zero-point, thermal or entropy terms and no spin–orbit coupling. They hold for this slab and coverage, and the slab's size wasn't varied for this case."], "reacting_bonds": {"site_and_mechanism": "the two bonds swap partners", "bonds_to_form": ["Si162–Ge11", "Ge161–H159"], "bonds_to_break": ["Si162–Ge161", "Ge11–H159"]}, "outcome": "One saddle was found on the path.", "values": [{"quantity": "barrier", "definition": "The energy of the saddle less that of the path's start.", "eV": {"r²SCAN+rVV10": 2.18, "CCSD(T) on a cluster": 2.57, "HSE06-D3(BJ)": 2.26, "rev-vdW-DF2": 2.02, "RPBE": 1.97, "ωB97M-V on a cluster": 2.65}, "agreement": "The slab's 3 methods with dispersion span 0.24 eV, or 11% of r²SCAN+rVV10's value.", "zero_point_term_to_add_eV": {"r²SCAN+rVV10": -0.07}}, {"quantity": "saddle's energy from the gas", "definition": "The energy of the saddle less that of the reactants apart. It's negative where the saddle lies below the gas's level.", "eV": {"r²SCAN+rVV10": 1.83, "CCSD(T) on a cluster": 2.09, "HSE06-D3(BJ)": 1.74, "rev-vdW-DF2": 1.67, "RPBE": 2.36, "ωB97M-V on a cluster": 2.16}, "agreement": "The slab's 3 methods with dispersion agree on the sign, and span 0.16 eV, or 9% of r²SCAN+rVV10's value. RPBE, without dispersion, has the same sign as r²SCAN+rVV10.", "zero_point_term_to_add_eV": {"r²SCAN+rVV10": -0.04}}, {"quantity": "reverse barrier", "definition": "The energy of the saddle less that of the path's end.", "eV": {"r²SCAN+rVV10": 2.27, "CCSD(T) on a cluster": 2.69, "HSE06-D3(BJ)": 2.37, "rev-vdW-DF2": 2.13, "RPBE": 2.23, "ωB97M-V on a cluster": 2.74}, "agreement": "The slab's 3 methods with dispersion span 0.24 eV, or 11% of r²SCAN+rVV10's value.", "zero_point_term_to_add_eV": {"r²SCAN+rVV10": -0.07}}, {"quantity": "largest rise", "definition": "Each method's own largest rise from one state to a later one, between the reactants and the products, among the states that it calculated. In r²SCAN+rVV10 it's from the path's start to the saddle.", "eV": {"r²SCAN+rVV10": 2.18, "CCSD(T) on a cluster": 2.57, "HSE06-D3(BJ)": 2.26, "rev-vdW-DF2": 2.02, "RPBE": 2.36, "ωB97M-V on a cluster": 2.65}, "agreement": "The slab's 3 methods with dispersion span 0.24 eV, or 11% of r²SCAN+rVV10's value.", "zero_point_term_to_add_eV": {"r²SCAN+rVV10": -0.07}}, {"quantity": "adsorption energy", "definition": "The energy of the path's start less that of the reactants apart. It's negative where the gas binds, before it reacts. Only places near the reacting sites were searched.", "eV": {"r²SCAN+rVV10": -0.35, "CCSD(T) on a cluster": -0.48, "HSE06-D3(BJ)": -0.52, "rev-vdW-DF2": -0.36, "RPBE": 0.39, "ωB97M-V on a cluster": -0.49}, "agreement": "The slab's 3 methods with dispersion agree on the sign, and span 0.17 eV, or 49% of r²SCAN+rVV10's value. RPBE, without dispersion, has the opposite sign to r²SCAN+rVV10.", "zero_point_term_to_add_eV": {"r²SCAN+rVV10": 0.03}}, {"quantity": "reaction energy", "definition": "The energy of the products apart less that of the reactants apart. It's negative where the step releases energy. The surface after was relaxed from this path's end, and may not be in its lowest form.", "eV": {"r²SCAN+rVV10": -0.27, "CCSD(T) on a cluster": -0.38, "HSE06-D3(BJ)": -0.37, "rev-vdW-DF2": -0.31, "RPBE": -0.1, "ωB97M-V on a cluster": -0.35}, "agreement": "The slab's 3 methods with dispersion agree on the sign, and span 0.10 eV, or 37% of r²SCAN+rVV10's value. RPBE, without dispersion, has the same sign as r²SCAN+rVV10.", "zero_point_term_to_add_eV": {"r²SCAN+rVV10": -0.01}}, {"quantity": "reaction energy before anything leaves", "definition": "The energy of the path's end less that of the reactants apart.", "eV": {"r²SCAN+rVV10": -0.44, "CCSD(T) on a cluster": -0.6, "HSE06-D3(BJ)": -0.63, "rev-vdW-DF2": -0.47, "RPBE": 0.13, "ωB97M-V on a cluster": -0.58}, "agreement": "The slab's 3 methods with dispersion agree on the sign, and span 0.19 eV, or 43% of r²SCAN+rVV10's value. RPBE, without dispersion, has the opposite sign to r²SCAN+rVV10.", "zero_point_term_to_add_eV": {"r²SCAN+rVV10": 0.03}}, {"quantity": "desorption energy of what leaves", "definition": "The energy of the products apart less that of the path's end. It includes the surface's relaxation afterwards, and no barrier to it was searched for.", "eV": {"r²SCAN+rVV10": 0.17, "CCSD(T) on a cluster": 0.22, "HSE06-D3(BJ)": 0.25, "rev-vdW-DF2": 0.16, "RPBE": -0.23, "ωB97M-V on a cluster": 0.23}, "agreement": "The slab's 3 methods with dispersion agree on the sign, and span 0.09 eV, or 53% of r²SCAN+rVV10's value. RPBE, without dispersion, has the opposite sign to r²SCAN+rVV10.", "zero_point_term_to_add_eV": {"r²SCAN+rVV10": -0.04}}], "rate_constants": {"about": "log₁₀ of rates in s⁻¹ over one saddle at one site, by harmonic transition-state theory. Each takes its method's energies, and r²SCAN+rVV10's quantum vibrations of the atoms that the zero-point terms cover, with those under 50 cm⁻¹ raised to that. The spread is that of the methods with dispersion. It isn't the whole error, since tunnelling, other paths, anharmonic motion and the other atoms' entropy are left out. None is given where a barrier is too low for the theory, or from a molecule that the method binds by under 3kT. They haven't been checked against measurements, and aren't rates of growth or etching.", "tables": [{"of": "From the gas over the saddle. It's for a free site and an ideal gas at 1 Torr, and holds while adsorbed molecules mostly desorb again. None is given where they would mostly fill the site.", "rates": [{"celsius": 400, "log10_per_second": {"r²SCAN+rVV10": -11.4, "CCSD(T) on a cluster": -13.3, "HSE06-D3(BJ)": -10.7, "rev-vdW-DF2": -10.1, "RPBE": -15.3, "ωB97M-V on a cluster": -13.8}, "spread_in_decades": 3.7}, {"celsius": 600, "log10_per_second": {"r²SCAN+rVV10": -8.1, "CCSD(T) on a cluster": -9.6, "HSE06-D3(BJ)": -7.5, "rev-vdW-DF2": -7.1, "RPBE": -11.1, "ωB97M-V on a cluster": -9.9}, "spread_in_decades": 2.8}, {"celsius": 800, "log10_per_second": {"r²SCAN+rVV10": -5.9, "CCSD(T) on a cluster": -7.2, "HSE06-D3(BJ)": -5.5, "rev-vdW-DF2": -5.2, "RPBE": -8.4, "ωB97M-V on a cluster": -7.5}, "spread_in_decades": 2.3}, {"celsius": 1000, "log10_per_second": {"r²SCAN+rVV10": -4.5, "CCSD(T) on a cluster": -5.5, "HSE06-D3(BJ)": -4.1, "rev-vdW-DF2": -3.8, "RPBE": -6.5, "ωB97M-V on a cluster": -5.7}, "spread_in_decades": 1.9}]}, {"of": "From the path's start over the saddle. The molecule can desorb instead, so this doesn't rank gases by how readily they react.", "rates": [{"celsius": 400, "log10_per_second": {"r²SCAN+rVV10": -2.6, "CCSD(T) on a cluster": -5.5, "HSE06-D3(BJ)": -3.2, "rev-vdW-DF2": -1.4, "RPBE": null, "ωB97M-V on a cluster": -6.1}, "spread_in_decades": 4.7}, {"celsius": 600, "log10_per_second": {"r²SCAN+rVV10": 1.1, "CCSD(T) on a cluster": -1.2, "HSE06-D3(BJ)": 0.6, "rev-vdW-DF2": 2.0, "RPBE": null, "ωB97M-V on a cluster": -1.6}, "spread_in_decades": 3.6}, {"celsius": 800, "log10_per_second": {"r²SCAN+rVV10": 3.4, "CCSD(T) on a cluster": 1.6, "HSE06-D3(BJ)": 3.0, "rev-vdW-DF2": 4.1, "RPBE": null, "ωB97M-V on a cluster": 1.2}, "spread_in_decades": 2.9}, {"celsius": 1000, "log10_per_second": {"r²SCAN+rVV10": null, "CCSD(T) on a cluster": 3.4, "HSE06-D3(BJ)": 4.7, "rev-vdW-DF2": null, "RPBE": null, "ωB97M-V on a cluster": 3.1}}]}, {"of": "Backwards from the path's end over the saddle. The molecule can desorb instead, so this doesn't rank gases by how readily they react.", "rates": [{"celsius": 400, "log10_per_second": {"r²SCAN+rVV10": null, "CCSD(T) on a cluster": -7.1, "HSE06-D3(BJ)": -4.7, "rev-vdW-DF2": null, "RPBE": null, "ωB97M-V on a cluster": -7.4}}]}]}, "notes": ["HSE06-D3(BJ)'s exact exchange is on VASP's coarser grid (PRECFOCK = Fast). "], "states": {"about": "All of these are r²SCAN+rVV10's, unless a key names another method. An atom's number is its place in the cell, and a bonded neighbour is any atom within about 1.3 times the sum of the covalent radii, which at a saddle can be a mere contact. Energies count from the surface before the step, with any arriving gas far away. An imaginary wavenumber is from DFT's curvature along a direction that the optimiser's model gave, so its size is roughly a lower limit. Stiff vibrations are the harmonic ones above 1300 cm⁻¹, of the atoms around the reacting bonds alone. A slab's gap and edges are those of the whole thin slab at its k-points, surface states and underside included, so they aren't the material's own. Those points omit Γ, so they can overstate even the slab's gap, and serve only to compare states. Where a molecule has no bound empty level, its LUMO is a state of its box. The dipole is the whole cell's, and is positive where its positive end is on top. Bader's charges are left out where their basins were doubtful, and on a slab with covalent bonds between like atoms, where their signs can mislead. Hirshfeld's are on another scale, and are usually several times smaller. ", "in_order": [{"state": "the surface before the step", "is": "a minimum", "lengths_Å": {"Ge11–H159": 1.54}, "stiff_vibrations_per_cm": [2061, 2067], "bonded_neighbours_Å": {"Ge11": "H159 1.54, Si23 2.39, Si27 2.39, Ge12 2.49", "H159": "Ge11 1.54"}, "hirshfeld_charges_e": {"Ge11": 0.06, "H159": -0.06}, "gap_eV": {"r²SCAN+rVV10": 1.99, "HSE06-D3(BJ)": 2.42}, "band_edges_from_the_vacuum_eV": {"r²SCAN+rVV10": {"highest_filled": -5.38, "lowest_empty": -3.39}, "HSE06-D3(BJ)": {"highest_filled": -5.62, "lowest_empty": -3.2}}, "dipole_e_Å": 0.21}, {"state": "the arriving gas", "is": "a molecule of GeSiH₆", "lengths_Å": {"Si162–Ge161": 2.36}, "stiff_vibrations_per_cm": [2130, 2144, 2145, 2215, 2228, 2229], "bonded_neighbours_Å": {"Ge161": "H167 1.53, H166 1.53, H168 1.53, Si162 2.36", "Si162": "H164 1.48, H165 1.48, H163 1.48, Ge161 2.36"}, "hirshfeld_charges_e": {"Ge161": 0.18, "Si162": 0.23}, "homo_lumo_gap_eV": {"r²SCAN+rVV10": 7.08, "HSE06-D3(BJ)": 7.29}}, {"state": "the path's start", "is": "a minimum", "energy_eV": -0.35, "lengths_Å": {"Si162–Ge11": 4.04, "Ge161–H159": 2.85, "Si162–Ge161": 2.38, "Ge11–H159": 1.54}, "stiff_vibrations_per_cm": [2056, 2066, 2103, 2123, 2131, 2193, 2210, 2217], "bonded_neighbours_Å": {"Ge11": "H159 1.54, Si23 2.39, Si27 2.39, Ge12 2.48", "H159": "Ge11 1.54", "Ge161": "H168 1.53, H167 1.53, H166 1.53, Si162 2.38", "Si162": "H163 1.48, H164 1.48, H165 1.49, Ge161 2.38"}, "hirshfeld_charges_e": {"Ge11": 0.06, "H159": -0.06, "Ge161": 0.17, "Si162": 0.21}, "gap_eV": {"r²SCAN+rVV10": 1.99, "HSE06-D3(BJ)": 2.42}, "dipole_e_Å": 0.21}, {"state": "the saddle", "is": "a saddle", "energy_eV": 1.83, "lengths_Å": {"Si162–Ge11": 2.85, "Ge161–H159": 1.96, "Si162–Ge161": 2.78, "Ge11–H159": 2.08}, "angles_deg": {"Ge161–Si162–Ge11": 89, "H159–Ge11–Si162": 34, "Si162–Ge161–H159": 34, "Ge11–H159–Ge161": 154}, "imaginary_wavenumber_per_cm": 1022, "stiff_vibrations_per_cm": [1733, 2049, 2080, 2099, 2131, 2139, 2144, 2248], "bonded_neighbours_Å": {"Ge11": "Si23 2.40, Si27 2.41, Si162 2.85, Ge12 2.50", "H159": "Si162 1.60, Ge161 1.96", "Ge161": "H168 1.53, H167 1.53, H166 1.53, H159 1.96, Si162 2.78", "Si162": "H165 1.48, H163 1.49, H164 1.50, H159 1.60, Ge161 2.78, Ge11 2.85"}, "hirshfeld_charges_e": {"Ge11": 0.0, "H159": -0.04, "Ge161": 0.23, "Si162": 0.27}, "gap_eV": {"r²SCAN+rVV10": 1.64, "HSE06-D3(BJ)": 1.98}, "dipole_e_Å": 0.42}, {"state": "the path's end", "is": "a minimum", "energy_eV": -0.44, "lengths_Å": {"Si162–Ge11": 2.37, "Ge161–H159": 1.53, "Si162–Ge161": 4.13, "Ge11–H159": 3.99}, "stiff_vibrations_per_cm": [2054, 2136, 2154, 2164, 2166, 2198, 2213, 2224], "bonded_neighbours_Å": {"Ge11": "Si162 2.37, Si27 2.40, Si23 2.40, Ge12 2.50", "H159": "Ge161 1.53", "Ge161": "H166 1.52, H168 1.52, H167 1.52, H159 1.53", "Si162": "H164 1.48, H165 1.48, H163 1.49, Ge11 2.37"}, "hirshfeld_charges_e": {"Ge11": 0.0, "H159": -0.06, "Ge161": 0.23, "Si162": 0.21}, "gap_eV": {"r²SCAN+rVV10": 1.99, "HSE06-D3(BJ)": 2.42}, "dipole_e_Å": 0.22}, {"state": "the surface after the step", "is": "a minimum", "lengths_Å": {"Si162–Ge11": 2.37}, "stiff_vibrations_per_cm": [2055, 2199, 2216, 2218], "bonded_neighbours_Å": {"Ge11": "Si162 2.37, Si23 2.40, Si27 2.40, Ge12 2.50", "Si162": "H164 1.48, H165 1.48, H163 1.48, Ge11 2.37"}, "hirshfeld_charges_e": {"Ge11": 0.0, "Si162": 0.21}, "gap_eV": {"r²SCAN+rVV10": 1.99, "HSE06-D3(BJ)": 2.42}, "band_edges_from_the_vacuum_eV": {"r²SCAN+rVV10": {"highest_filled": -5.37, "lowest_empty": -3.38}, "HSE06-D3(BJ)": {"highest_filled": -5.61, "lowest_empty": -3.19}}, "dipole_e_Å": 0.23}, {"state": "the leaving gas", "is": "a molecule of GeH₄", "lengths_Å": {"Ge161–H159": 1.52}, "stiff_vibrations_per_cm": [2157, 2172, 2173, 2176], "bonded_neighbours_Å": {"H159": "Ge161 1.52", "Ge161": "H167 1.52, H159 1.52, H166 1.52, H168 1.52"}, "hirshfeld_charges_e": {"H159": -0.06, "Ge161": 0.25}, "homo_lumo_gap_eV": {"r²SCAN+rVV10": 8.43, "HSE06-D3(BJ)": 8.66}}]}, "structures": {"about": "Positions in Å of the reacting groups and the atoms that hold them, with the vacuum along +z. The slab is periodic in its plane, so two bonded atoms may be printed a cell apart. The minima and saddles are r²SCAN+rVV10's.", "the path's start": "Ge11 8.41 7.69 15.00; Ge12 10.89 7.69 15.00; Si23 7.79 5.74 13.77; Si27 7.79 9.64 13.77; H159 7.92 7.68 16.47; Ge161 5.71 8.87 17.80; Si162 5.71 6.49 17.77; H163 6.91 5.97 18.47; H164 4.50 5.97 18.44; H165 5.73 5.99 16.37; H166 5.71 9.44 16.38; H167 4.47 9.41 18.51; H168 6.94 9.41 18.52", "the saddle": "Ge11 8.34 7.68 15.07; Ge12 10.84 7.68 15.03; Si23 7.79 5.75 13.76; Si27 7.79 9.62 13.76; H159 7.36 8.27 16.81; Ge161 6.06 9.31 17.85; Si162 7.42 6.90 17.65; H163 8.73 6.19 17.56; H164 7.22 7.05 19.12; H165 6.28 6.16 17.05; H166 5.57 10.02 16.58; H167 4.89 8.77 18.67; H168 6.92 10.25 18.69", "the path's end": "Ge11 8.36 7.68 15.05; Ge12 10.86 7.68 15.01; Si23 7.80 5.74 13.75; Si27 7.79 9.63 13.78; H159 5.78 10.06 16.93; Ge161 5.67 10.99 18.14; Si162 7.71 7.49 17.32; H163 8.34 6.26 17.86; H164 8.20 8.66 18.09; H165 6.24 7.38 17.46; H166 5.66 12.43 17.66; H167 4.38 10.68 18.89; H168 6.87 10.77 19.06"}, "run_times": ["relaxations with the learned potential PET-MAD and D3(BJ) (160 atoms): 36 s on 8 vCPUs (AMD EPYC).", "search for the step's paths with the learned potential PET-MAD and D3(BJ) (168 atoms): 5,150 s on 16 vCPUs (AMD EPYC).", "single points of a molecule or a capped cluster in HSE06-D3(BJ), ωB97M-V, r²SCAN+rVV10, in a triple-zeta basis, in PySCF, 7 runs (5 to 22 atoms): 16 to 221 s each on 8 vCPUs (AMD EPYC, Intel Xeon).", "CCSD(T) of a molecule or a capped cluster in a triple-zeta basis, with MP2 in a quadruple-zeta one, in PySCF, 3 runs (5 to 14 atoms): 14 to 210 s each on 8 vCPUs (AMD EPYC, Intel Xeon).", "CCSD(T) of a molecule or a capped cluster in a triple-zeta basis, with MP2 in a quadruple-zeta one, in PySCF, 4 runs (17 to 22 atoms): 271 to 1,202 s each on 16 vCPUs (AMD EPYC)."]}